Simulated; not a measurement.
{"property": "binding energies and charge levels of a defect pair", "host": "silicon", "formula": "Si", "space_group": "Fd-3m", "defect": "Bi on a site of Si next to N on a site of Si", "symbol": "Bi_Si–N_Si", "method": "The defects' values and the gaps are calculated by DFT, and not measured. The main ones are the hybrid HSE06's, with r²SCAN's beside them where those were obtained. The program is the DFT code, a plane-wave PAW code, at 420 eV, with one mean-value k-point in each supercell. In every functional the cell is held at r²SCAN's lattice, and the host's sites and the distances between them are r²SCAN's. At each charge r²SCAN relaxed many starts in the small cell (sites, bonds made or broken, spins and random moves), and the best of those in the main cell. HSE06 then relaxed the best few at the charges that might be stable, with further starts where a carrier might settle on one atom. In the main cell the lowest states' energies add r²SCAN's change from that k-point to a 2×2×2 mesh. Charged cells have Kumagai and Oba's correction (Phys. Rev. B 89, 195205), by our own code, with the static permittivity. Band edges are the perfect crystal's in the same functional, a hybrid's from a coarse mesh plus r²SCAN's change to a fine one, and they aren't shifted to the measured gap. As a check of the size, r²SCAN's lowest structures were relaxed again in the large cell. There is no spin–orbit coupling, dispersion term or vibrational energy. Each run's spin is collinear and fixed. Open shells with no net spin were tried only on dangling bonds in a covalent crystal, or where some moments had turned over by themselves. Holes on separate anions were mostly tried only with parallel spins, so their net spin is undecided.", "known_error": "Against 60 measured levels of pairs, most of them in Si and none a deep one in an oxide, this method's HSE06 missed by 0.09 eV on average and by at most 0.42, so close levels or spins may be in the wrong order, and 14 of the 60 came out metastable or at or beyond a band's edge. Against 18 measured binding energies HSE06 missed by 0.21 eV on average and by at most 0.74, nearly always binding too strongly. Other functionals' values weren't checked against measurements. Levels in wide-gap oxides and nitrides are probably less sure, since they move with the share of exact exchange. The large cell moved about 95% of r²SCAN's levels and bindings by 0.09 eV or less, though it tends to move a layered host's further. Searching 61 defects again, with three times the random moves, found a lower state in HSE06 for 5 of them, by 0.2 to 0.5 eV, and at 7 of 183 stable charges.", "definitions": "The two parts are nearest neighbours of their kinds of site, and an interstitial lies beside its partner or on an atom beside it. A binding energy is the separate parts' energy less the pair's, so it's positive where they attract. At a fixed charge the parts share it in the cheapest way that their counted states allow, which may leave a hole (h⁺) or an electron (e⁻) to the crystal. At a given Fermi level each has its own stable charge, and electrons come and go at that level. A neutral defect is the lowest of its neutral state and its charged ones with their carriers given to the crystal, at the band's edge or self-trapped. Each charge has the lowest sites, shape and spin that were found for it, so a level may join states on unlike sites. Levels are thermodynamic. Stable charges, structures and unlabelled values are HSE06's. A level at or just beyond an edge is of a localised state, and may lie inside the real gap, above all where HSE06's is too narrow. Another functional's values are for the same charges, from its own valence band, and may lie outside its own gap. They're left out where no such state was obtained in it, or its lowest isn't counted. A state isn't counted if a carrier has over 30% of its weight spread on the far half of the atoms, so shallow, hydrogen-like levels are missing, and such a donor or acceptor shows as charged across the gap. Nor is one in which the host breaks down at an extreme charge, by joining its anions with more holes than the parts bring or by further atoms leaving their sites, though most that have a milder charge's shape do count, as do most pairs with v_O at +2. Such states weren't searched in full. A state's energy is its cell's less the perfect cell's, with its electrons exchanged at the valence band's top and no reservoir for its atoms. Its nearest atoms are in Å from its middle. An atom's moment is the spin in its share of the cell, which can be a neighbour's dangling bond's. A small v is a vacancy.", "notes_with_values_in_HSE06_unless_they_name_another_method": [], "band_gap_eV": {"HSE06": 1.14, "r2SCAN": 0.77}, "binding_energies": {"at_fixed_charge": [{"reaction": "Bi_Si(+1) + N_Si(-1) → Bi_Si–N_Si(0)", "binding_eV": {"HSE06": 1.76, "r2SCAN": 1.74, "r2SCAN_in_the_large_cell": 1.71}}], "by_fermi_level_in_HSE06": [{"fermi_level": "the valence band's top", "reaction": "Bi_Si(+1) + N_Si(+1) + 2 e⁻ → Bi_Si–N_Si(0)", "binding_eV": {"HSE06": 0.37}}, {"fermi_level": "mid-gap", "reaction": "Bi_Si(+1) + N_Si(0) + e⁻ → Bi_Si–N_Si(0)", "binding_eV": {"HSE06": 1.41}}, {"fermi_level": "the conduction band's bottom", "reaction": "Bi_Si(0) + N_Si(-1) → Bi_Si–N_Si(0) + e⁻", "binding_eV": {"HSE06": 1.72}}], "between_neutral_defects_in_HSE06": {"binding_eV": {"HSE06": 1.94}, "with_their_carriers_in_the_crystal": []}}, "stable_charges_in_HSE06": [0], "charge_transition_levels": [], "parts_alone": {"Bi_Si": {"stable_charges_in_HSE06": [1, 0], "charge_transition_levels": [{"transition": "(+1/0)", "above_valence_band_eV": {"HSE06": 1.1}, "below_conduction_band_in_HSE06_eV": 0.04}]}, "N_Si": {"stable_charges_in_HSE06": [1, 0, -1], "charge_transition_levels": [{"transition": "(+1/0)", "above_valence_band_eV": {"HSE06": 0.47, "r2SCAN": 0.17, "r2SCAN_in_the_large_cell": 0.17}, "below_conduction_band_in_HSE06_eV": 0.68}, {"transition": "(0/-1)", "above_valence_band_eV": {"HSE06": 0.93, "r2SCAN": 0.68, "r2SCAN_in_the_large_cell": 0.67}, "below_conduction_band_in_HSE06_eV": 0.22}]}}, "states": [{"method": "HSE06, with r²SCAN's change to the finer mesh in its energy", "charge": 0, "stable_for_fermi_levels_eV": [0.0, 1.14], "net_spin_μB": 0, "structure": "One N lies 0.84 Å from a 4-fold site of Si, with 3 Si at 1.83 Å. One Bi lies on a 4-fold site of Si, with 3 Si at 2.62 to 2.63 Å and 1 N at 2.98 Å. Those two atoms are 2.98 Å apart.", "energy_eV": {"HSE06": -11509.846}, "of_which_Kumagai_Oba_correction_eV": 0, "nearest_atoms": ["N -0.86 -0.86 -0.87", "Bi 0.86 0.86 0.87", "Si 0.60 -1.64 -1.64", "Si -1.64 0.60 -1.64", "Si -1.64 -1.64 0.60", "Si 2.49 -0.40 2.48", "Si -0.40 2.49 2.48", "Si 2.48 2.48 -0.41", "Si -3.13 -0.43 -3.13", "Si -0.43 -3.13 -3.13", "Si -3.13 -3.13 -0.43"]}], "search": {"charges_tried": [-2, -1, 0, 1, 2, 3, 4], "r2SCAN_relaxations_in_the_small_cell": 278, "r2SCAN_relaxations_in_the_main_cell": 14, "HSE06_relaxations": 2}, "host_crystal": {"lattice": "relaxed in r²SCAN", "primitive_cell_Å": ["0.0000 2.7221 -2.7221", "-2.7221 -2.7221 0.0000", "0.0000 2.7221 2.7221"], "atoms_Å": ["Si -2.0415 0.6805 -2.0416", "Si -0.6805 2.0416 2.0416"], "static_permittivity_in_r2SCAN_xx_yy_zz": [11.7, 11.7, 11.7], "supercells": {"small": {"atoms": 64, "nearest_image_Å": 10.9}, "main": {"atoms": 216, "nearest_image_Å": 16.3, "matrix": [[-3, -6, -3], [-3, 0, 3], [-3, 0, -3]], "k_point": [0.23, -0.23, -0.25]}, "large": {"atoms": 512, "nearest_image_Å": 21.8}}}, "run_times": ["search of many r²SCAN relaxations, four at a time, in the small cell, 11 runs (64 atoms): 369 to 1,155 s each on 16 vCPUs (AMD EPYC, Intel Xeon).", "r²SCAN relaxation, in the main cell, 15 runs: 70 to 655 s each on 8 vCPUs (AMD EPYC, Intel Xeon).", "HSE06 band edges, in the primitive cell (2 atoms): 7 s on 32 vCPUs (AMD EPYC).", "r²SCAN band edges, in the primitive cell, 2 runs (2 atoms): 6 to 14 s each on 32 vCPUs (AMD EPYC).", "HSE06 relaxation, in the main cell, 3 runs: 7 to 9 s each on one H100.", "r²SCAN single point, in the main cell on 2×2×2 k-points, 4 runs: 87 to 119 s each on 16 vCPUs (AMD EPYC).", "r²SCAN single point, in the main cell: 60 s on 8 vCPUs (AMD EPYC).", "r²SCAN relaxation, in the large cell: 113 s on 32 vCPUs (AMD EPYC).", "r²SCAN relaxation, in the large cell: 10 s on one H100."]}